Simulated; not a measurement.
{"series": "B on As's site in AlAs, at each charge, as a scatterer of heat", "what_changes": "the charge", "about": "These values are gathered from the members' own records, and the series may have further members that aren't given here. A pair of members is compared in the methods that have both. The methods disagree on it if two put it in opposite orders, each by more than any stated margin, and it's otherwise too close to tell if one is within that margin. Signs are counted likewise. A percentage is null where the mean size is within the margin. Agreement between methods doesn't show that they're right.", "quantities": [{"quantity": "the thermal resistivity that 1e20 defects per cm³ add at 300 K, in m K/kW", "methods_and_checks": ["Each value is from VASP's force constants in that method, our T-matrix for one defect, and phono3py's Boltzmann equation, with our own sum over the three lowest branches. HSE06 and PBEsol take part of their force constants from r²SCAN, so the three aren't independent. Scattering by free carriers is left out, and for dopants that give them the measured added resistivity is typically four times r²SCAN's. For other impurities r²SCAN's is typically off by a factor of 1.6, either way. Both missed our pass mark of 1.5. Defects nearly always lower the conductivity, so the tally of signs says little here."], "members": [{"member": "a charge of 0", "note": "It's rough in r²SCAN and PBEsol, for a reason that its own record gives.", "r²SCAN": 40.0, "PBEsol": 25.0}, {"member": "a charge of −2", "r²SCAN": 9.62, "HSE06": 9.47, "PBEsol": 10.1}], "agreement": {"all methods": {"on_each_member's_sign": {"agree": 2, "disagree": 0}, "on_each_pair's_order": {"agree": 1, "disagree": 0}}, "PBEsol against r²SCAN": {"on_each_member's_sign": {"agree": 2, "disagree": 0}, "on_each_pair's_order": {"agree": 1, "disagree": 0}, "mean_difference": -7.26, "mean_absolute_difference_as_percent_of_the_mean_size": 31.2, "mean_absolute_difference_in_changes_between_members_as_percent_of_their_mean_size": 51.0}}}, {"quantity": "the fall in the conductivity, as a mean over directions, at 300 K with 1e20 defects per cm³, in per cent", "methods_and_checks": ["Each value is from VASP's force constants in that method, our T-matrix for one defect, and phono3py's Boltzmann equation, with our own sum over the three lowest branches. HSE06 and PBEsol take part of their force constants from r²SCAN, so the three aren't independent. Scattering by free carriers is left out, and for dopants that give them the measured added resistivity is typically four times r²SCAN's. For other impurities r²SCAN's is typically off by a factor of 1.6, either way. Both missed our pass mark of 1.5. Defects nearly always lower the conductivity, so the tally of signs says little here."], "members": [{"member": "a charge of 0", "note": "It's rough in r²SCAN and PBEsol, for a reason that its own record gives.", "r²SCAN": 80.0, "PBEsol": 63.8}, {"member": "a charge of −2", "r²SCAN": 49.0, "HSE06": 48.5, "PBEsol": 41.5}], "agreement": {"margin": 1.0, "all methods": {"on_each_member's_sign": {"agree": 2, "disagree": 0}, "on_each_pair's_order": {"agree": 1, "disagree": 0}}, "PBEsol against r²SCAN": {"on_each_member's_sign": {"agree": 2, "disagree": 0}, "on_each_pair's_order": {"agree": 1, "disagree": 0}, "mean_difference": -11.9, "mean_absolute_difference_as_percent_of_the_mean_size": 18.4, "mean_absolute_difference_in_changes_between_members_as_percent_of_their_mean_size": 28.1}}}, {"quantity": "the guest's mean stiffness against being moved alone, as a change in per cent from that of the atom that it replaces", "methods_and_checks": ["Each value is from VASP's force constants in that method, our T-matrix for one defect, and phono3py's Boltzmann equation, with our own sum over the three lowest branches. HSE06 and PBEsol take part of their force constants from r²SCAN, so the three aren't independent. Scattering by free carriers is left out, and for dopants that give them the measured added resistivity is typically four times r²SCAN's. For other impurities r²SCAN's is typically off by a factor of 1.6, either way. Both missed our pass mark of 1.5."], "members": [{"member": "a charge of 0", "note": "It's rough in r²SCAN and PBEsol, for a reason that its own record gives.", "r²SCAN": -25.0, "PBEsol": 1.0}, {"member": "a charge of −2", "r²SCAN": 32.0, "HSE06": 31.0, "PBEsol": 36.0}], "agreement": {"margin": 2.0, "all methods": {"on_each_member's_sign": {"agree": 1, "disagree": 0, "too_close_to_tell": 1}, "on_each_pair's_order": {"agree": 1, "disagree": 0}}, "PBEsol against r²SCAN": {"on_each_member's_sign": {"agree": 1, "disagree": 0, "too_close_to_tell": 1}, "on_each_pair's_order": {"agree": 1, "disagree": 0}, "mean_difference": 15.0, "mean_absolute_difference_as_percent_of_the_mean_size": 52.6, "mean_absolute_difference_in_changes_between_members_as_percent_of_their_mean_size": 38.6}}}]}